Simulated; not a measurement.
{"formula": "Hf5C4N", "space_group": "Immm", "property": "Bader charges", "method": {"name": "r²SCAN, with Bader's analysis of the density", "program": "our DFT code", "known_error": "In our tests on over 100 crystals, our DFT code's and VASP's mean charges of an element differed by 0.01 e in the median, and by about 0.3 e at most, in perchlorates, where our DFT code's match a calculation with all the electrons."}, "notes": ["Sites are numbered by element in the order of the structure's list, and are given only where an element's atoms differ by 0.05 e or more.", "A Bader charge is not an oxidation state: in a salt it's usually smaller, and in an alloy it also counts how the atoms share the space.", "Our own script averages the atoms' charges, and gives any maximum of the density on a bond between two like atoms of a non-metal or metalloid to those atoms.", "Electrons between the atoms, as in an electride, count as an atom's unless the density has a maximum there.", "The values leave out spin–orbit coupling."], "values": {"mean_charges_e": {"Hf": 2.09, "C": -2.13, "N": -1.91}, "charges_of_unlike_sites_e": {"Hf1": 2.11, "Hf2": 2.05, "Hf3": 2.11}, "mean_basin_volumes_Å3": {"Hf": 11.0, "C": 13.8, "N": 12.8}}, "structure": {"cell": {"a": 3.268, "b": 4.615, "c": 16.346}, "sites": [["Hf", "2a", 0, 0, 0], ["Hf", "4i", 0, 0, 0.2], ["Hf", "4i", 0, 0, 0.3982], ["C", "4j", 0.5, 0, 0.0986], ["C", "4j", 0.5, 0, 0.3018], ["N", "2d", 0.5, 0, 0.5]], "relaxed_in": "r²SCAN", "starting_structure": "a calculated one from the Alexandria database"}, "ground_state": {"method": "r²SCAN", "program": "our DFT code", "energy_above_hull_meV_per_atom": 0, "magnetic_order": "none"}, "run_times": {"this_property": ["Our DFT code, r²SCAN single point with Bader charges (10 atoms, 675 k-points): 34 s on 4 vCPUs (AMD EPYC)."]}}